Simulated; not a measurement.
{"formula": "YAg8Zn4", "space_group": "I4/mmm", "property": "relaxed structure and formation energy", "method": {"name": "r²SCAN", "program": "dft", "known_error": "On alloys and other crystals with few anions or none in our tests, it missed measured formation enthalpies by 0.05 eV per atom and volumes by 1.5% on average. Its competing phases and elements may have used any of our builds. Put on one zero, their energies agreed within 0.13 meV per atom in nine of ten, but about one magnetic run in fifty ended in another state."}, "notes": ["A learned potential took the relaxation's first steps, and DFT finished it. No distortion of lower symmetry was looked for, except any that an order of spins or orbitals brings, so the crystal may be unstable against one.", "The hull is built from a list of measured and predicted phases of these elements, in the same method. Most of those were relaxed by a learned potential and then loosely by DFT, which in a few left the potential's cell as it was.", "In our tests the cohesive energies of 22 transition metals missed by 0.4 eV per atom on average, and a compound carries its elements' errors in proportion.", "The states at the Fermi level are averaged over about 0.1 eV.", "A label such as Ag1 counts that element's sites, in the structure's order.", "The formation energy is relative to hcp Y (ferromagnetic in r²SCAN, unlike the real metal; the moments lower that metal by about 40 meV per Y atom), fcc Ag and hcp Zn.", "Our list of phases has no other structure of this formula, so none was compared."], "structure": {"cell": {"a": 9.304, "c": 5.167}, "sites": [["Y", "2a", 0, 0, 0], ["Ag", "8i", 0.3481, 0, 0], ["Ag", "8j", 0.2845, 0.5, 0], ["Zn", "8f", 0.25, 0.25, 0.25]], "relaxed_in": "r²SCAN", "before_relaxation": {"source": "a calculated one from the Open Quantum Materials Database", "space_group": "I4/mmm", "cell": {"a": 9.403, "c": 5.242}, "sites": [["Y", "2a", 0, 0, 0], ["Ag", "8i", 0.3464, 0, 0], ["Ag", "8j", 0.285, 0.5, 0], ["Zn", "8f", 0.25, 0.25, 0.25]]}}, "values": {"formation_energy_eV_per_atom": -0.146, "energy_above_hull_meV_per_atom": 3, "cohesive_energy_eV_per_atom": 2.68, "band_gap_eV": 0.0, "states_at_fermi_level_per_eV_per_atom": 0.35, "unenhanced_sommerfeld_coefficient_mJ_per_K2_per_mol_of_atoms": 0.82, "density_g_per_cm3": 9.01, "volume_Å3_per_atom": 17.2, "magnetic_order": "none", "dimensions_of_bonding": 3, "is_polar": false, "nearest_neighbours_Å": {"Zn–Zn": 2.58, "Ag–Zn": 2.68, "Y–Ag": 3.24}, "neighbours": {"Y": "12 Ag (4 at 3.24 and 8 at 3.27 Å) and 8 Zn at 3.53 Å", "Ag1": "4 Zn at 2.81 Å, 9 Ag at 2.83 to 3.27 Å and 1 Y at 3.24 Å", "Ag2": "4 Zn at 2.68 Å, 6 Ag (2 at 2.83, 2 at 2.86 and 2 at 3.00 Å) and 2 Y at 3.27 Å [distorted icosahedron]", "Zn": "2 Zn at 2.58 Å, 8 Ag (4 at 2.68 and 4 at 2.81 Å) and 2 Y at 3.53 Å [icosahedron]"}, "lowest_mixture_of_other_formulas": [{"formula": "Ag", "share_of_atoms": 0.494}, {"formula": "Y2Ag2Zn15", "space_group": "R-3m", "share_of_atoms": 0.304, "formation_energy_eV_per_atom": -0.268, "structure_is_from": "Alexandria"}, {"formula": "Y2Ag4Zn3", "space_group": "Fmmm", "share_of_atoms": 0.202, "formation_energy_eV_per_atom": -0.333, "structure_is_from": "Alexandria"}], "energy_above_that_mixture_meV_per_atom": 3}, "notes_on_the_results": {"notes": ["The relaxed crystal is itself among the listed phases, one from OQMD.", "No lower state came from starting with parallel spins."]}, "run_times": {"relaxation_and_ground_state": ["The learned potential PET-MAD, first guess at the structure, which DFT may not use (13 atoms): 14 s on 4 vCPUs (AMD EPYC).", "r²SCAN single point, 5 runs (13 atoms): from 13 s (160 k-points, light settings) to 24 s (384 k-points) on 4 vCPUs (AMD EPYC), summing to 91 s.", "r²SCAN relaxation, 2 runs (13 atoms, 4 steps): 10 s (160 k-points) and 15 s (384 k-points) on 16 vCPUs (AMD EPYC).", "r²SCAN single point with band energies (13 atoms, 180 k-points, bands at 129 k-points): 19 s on 16 vCPUs (AMD EPYC).", "Together these used 19 vCPU-minutes."]}}